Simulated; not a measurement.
{"reaction": "PbCl → Pb + Cl", "what": "Loss of Cl from lead monochloride as a radical, in the gas", "about": "Each species is calculated as one uncharged molecule in vacuum, in its lowest form found, whatever its form in a real solid, liquid or vapour. Molecules are chosen to fill series, and some have never been made.", "series": ["Loss of Cl from MCl as a radical, in the gas", "Loss of X from PbX as a radical, in the gas", "Loss of Cl from PbClₙ as a radical, in the gas"], "method": {"program": "The DFT code, in Gaussian basis sets, with all electrons and scalar relativity (X2C).", "structures": "Shapes, conformers and spins were searched with the learned potential OrbMol-v2. The lowest few of each spin were then relaxed in PBE0-D3(BJ), which also gave the harmonic vibrations. That used x2c-TZVPPall on C and H, and the energies' basis on other atoms.", "energies": "Single points on those structures, each with a search for lower electronic states, in x2c-TZVPPall (quadruple zeta from K on) with added diffuse functions, and with no counterpoise correction. Open shells are unrestricted, and so is a singlet where that lowers it. Each species has the spin that is lowest in ωB97M-V, which is the main method. ωB97M(2) is a double hybrid.", "CCSD(T)": "On restricted Hartree–Fock orbitals, in x2c-TZVPPall, plus MP2's change on going to x2c-QZVPPall with added diffuse functions. Hf to Hg instead have cc-pwCVTZ-PP and cc-pwCVQZ-PP, with core potentials. The valence is correlated, with any shells just under it, and the rest is frozen. It isn't extrapolated to a complete basis.", "thermal_terms": "An ideal gas at 1 bar, of rigid rotors with PBE0-D3(BJ)'s unscaled harmonic vibrations. The entropy of modes under about 100 cm⁻¹ is damped by Grimme's formula. Only one conformer counts, so entropies and free energies of floppy molecules are rough. All the methods share these terms, and the spin–orbit shift.", "charges_and_bond_orders": "Intrinsic charges and spin populations come from the DFT code's own form of intrinsic atomic orbitals, and bond orders are Wiberg–Mayer indices in similar orbitals.", "spin_orbit_coupling": "Its shift is that of self-consistent two-component PBE0, in a triple-zeta basis with spin–orbit core potentials on heavy atoms. A light degenerate radical has its first-order lowering instead, and a free F, Cl or Br atom has its hydride's shift plus that lowering (an atom's from the DFT code's built-in PBE atom)."}, "check_against_measurements": "On 36 measured main-group bond enthalpies (nearly all to H, halogens or alkyls, and none of them to Ga or In), ωB97M-V is off by a mean of 10 kJ/mol (3.1%), and passes the marks that were set beforehand. Its changes between like molecules are 18% off, and 40 of the 40 clear ones have the right sign. The other methods' mean errors are PBE0-D3(BJ) 4.7% on 39, r²SCAN-D4 5.4% on 39, ωB97M(2) 3.3%, CCSD(T) 3.3% on 38. Cases that the two ωB97M functionals were probably fitted to don't count for those.", "check_of_the_search": "Of 139 random reactions that were searched again, with 2.5 times the effort and other random starts, 0 of 263 species and 2 of 32 saddles came out over 4 kJ/mol lower. The largest fall in a barrier was 41 kJ/mol (13%). The reaction enthalpies moved by a mean of 0.1 kJ/mol (0.04%). That leaves out 1 whose repeat hadn't ended.", "doubts": ["PbCl has a degenerate ground state, whose spin–orbit lowering (about 40 kJ/mol to first order) is treated only roughly, and may be missed in part or wholly. Every method shares that error.", "Pb has a degenerate ground state, whose spin–orbit lowering (about 110 kJ/mol to first order) is treated only roughly, and may be missed in part or wholly. Every method shares that error."], "products_less_reactants": {"enthalpy_at_298_K_kJ_per_mol": {"ωB97M-V": 309.6, "PBE0-D3(BJ)": 310.9, "r²SCAN-D4": 316.1, "ωB97M(2)": 304.8, "CCSD(T)": 298.9}, "agreement": "The 5 values agree on its sign. They span 17 kJ/mol, or 6% of ωB97M-V's.", "its_parts_kJ_per_mol": {"ωB97M-V electronic energy": 370.2, "spin–orbit shift": -61.4, "PBE0-D3(BJ) zero-point energy": -1.9, "heating to 298 K": 2.7}, "PBE0-D3(BJ)_entropy_at_298_K_J_per_mol_K": 79, "ωB97M-V_Gibbs_energy_at_1_bar_kJ_per_mol": {"298 K": 286, "500 K": 270, "700 K": 253}, "D3(BJ)_dispersion's_part_of_PBE0's_value_kJ_per_mol": 3.5}, "the_broken_bond_in_PBE0-D3(BJ)": {"ligand": "Cl", "distances_Å": {"Pb–Cl": 2.46}, "bond_order": 0.98, "relaxed_force_constant_N_per_m": 173, "ligand's_intrinsic_charge_e": -0.41, "ligand's_Bader_charge_e": -0.6, "electronic_energy_to_part_the_unrelaxed_fragments_kJ_per_mol": 371, "their_relaxation_afterwards_kJ_per_mol": {"the rest": 0, "the ligand": 0}}, "ceilings_on_the_rate": {"method": "A rough ceiling, as no path was searched: the equilibrium constant, times the rate at which the two products would rejoin if every collision of hard spheres 5 Å across did so, and at most kT/h. A barrier to rejoining, a change of spin or the need to line up makes the real rate lower, perhaps by powers of ten. It's the forward rate alone, in the high-pressure limit, so a small molecule at a reactor's pressure can be far slower, and a surface far faster. The rates aren't checked against measurements, and an error of 10 kJ/mol changes one 8-fold at 300 °C. The methods share their entropies, whose error can be tenfold too, and isn't in the spread.", "200 °C": {"log10_of_the_rate_per_s": {"ωB97M-V": -20.2, "PBE0-D3(BJ)": -20.3, "r²SCAN-D4": -20.9, "ωB97M(2)": -19.6, "CCSD(T)": -19.0}, "spread_across_methods_in_powers_of_ten": 1.9, "in_ωB97M-V": {"set_by": "the products' parting", "ΔH_kJ_per_mol": 311, "log10_of_the_prefactor_of_exp(−ΔH/RT)_per_s": 14.1}}, "300 °C": {"log10_of_the_rate_per_s": {"ωB97M-V": -14.2, "PBE0-D3(BJ)": -14.3, "r²SCAN-D4": -14.8, "ωB97M(2)": -13.8, "CCSD(T)": -13.2}, "spread_across_methods_in_powers_of_ten": 1.6, "in_ωB97M-V": {"set_by": "the products' parting", "ΔH_kJ_per_mol": 311, "log10_of_the_prefactor_of_exp(−ΔH/RT)_per_s": 14.2}}, "400 °C": {"log10_of_the_rate_per_s": {"ωB97M-V": -10.0, "PBE0-D3(BJ)": -10.1, "r²SCAN-D4": -10.5, "ωB97M(2)": -9.7, "CCSD(T)": -9.2}, "spread_across_methods_in_powers_of_ten": 1.3, "in_ωB97M-V": {"set_by": "the products' parting", "ΔH_kJ_per_mol": 312, "log10_of_the_prefactor_of_exp(−ΔH/RT)_per_s": 14.2}}}, "species": [{"species": "PbCl", "name": "lead monochloride", "formula": "ClPb", "spin": "doublet", "⟨S²⟩_in_ωB97M-V": 0.753, "spins_tried": ["doublet", "quartet"], "starts_relaxed": {"by the learned potential": 18, "by DFT, until clearly higher": 2}, "in_PBE0-D3(BJ)": {"bonds_to_the_centre": [{"ligand": "Cl", "count": 1, "distances_Å": {"Pb–Cl": 2.46}, "bond_order": 0.98, "relaxed_force_constant_N_per_m": 173, "ligand's_intrinsic_charge_e": -0.41}], "centre's_charge_e": {"intrinsic": 0.41, "Bader": 0.6}, "centre's_intrinsic_spin_population": 0.97, "dipole_moment_D": 3.51, "highest_filled_level_eV": -4.86, "orbital_gap_eV": 1.76, "zero_point_energy_kJ_per_mol": 1.9, "entropy_at_298_K_J_per_mol_K": 261, "strongest_harmonic_infrared_bands_[cm⁻¹,km/mol]": [[312, 60]], "atoms_Å": "Pb 0.000 0.000 0.000; Cl -0.212 -2.437 0.263"}}, {"species": "Pb", "name": "lead atom", "formula": "Pb", "spin": "triplet", "⟨S²⟩_in_ωB97M-V": 2.004, "spins_tried": ["singlet", "triplet"], "electronic_energies_of_other_low_spins_over_this_one_kJ_per_mol": {"broken-symmetry singlet (a mixture of spins, with ⟨S²⟩ = 1.01 in ωB97M-V)": {"ωB97M-V": 20.3, "PBE0-D3(BJ)": 26.5, "r²SCAN-D4": 22.1, "ωB97M(2)": 25.0}}, "in_PBE0-D3(BJ)": {"centre's_intrinsic_spin_population": 2.0, "dipole_moment_D": 0.0, "highest_filled_level_eV": -4.8, "orbital_gap_eV": 1.74, "zero_point_energy_kJ_per_mol": 0.0, "entropy_at_298_K_J_per_mol_K": 175, "atoms_Å": "Pb 0.000 0.000 0.000"}}, {"species": "Cl", "name": "chlorine atom", "formula": "Cl", "smiles": "[Cl]", "spin": "doublet", "⟨S²⟩_in_ωB97M-V": 0.752}], "run_times": ["search over shapes, conformers and spins, with the learned potential OrbMol-v2 (2 atoms): 10 s on 4 vCPUs (AMD EPYC).", "PBE0-D3(BJ) relaxations and vibrations, in the DFT code, 3 runs (1 to 2 atoms): 5 to 112 s each on 4 vCPUs (AMD EPYC, Intel Xeon).", "single points in four functionals, with PBE0's charges and bond orders, in the DFT code, 4 runs (1 to 2 atoms): 7 to 66 s each on 4 vCPUs (AMD EPYC, Intel Xeon).", "PBE0 single points without and with spin–orbit coupling, in the DFT code, 3 runs (1 to 2 atoms): 3 to 17 s each on 4 vCPUs (AMD EPYC).", "CCSD(T) in a triple-zeta basis, and MP2 in a quadruple-zeta one, in the DFT code (2 atoms): 20 s on 8 vCPUs (AMD EPYC).", "CCSD(T) in a triple-zeta basis, and MP2 in a quadruple-zeta one, in the DFT code, 2 runs (1 atoms): 4 to 11 s each on 4 vCPUs (AMD EPYC).", "PBE0-D3(BJ) single points of the two unrelaxed fragments, in the DFT code (1 atoms): 13 s on 4 vCPUs (AMD EPYC)."]}